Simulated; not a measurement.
{"material": "amorphous SiO₂/largely crystalline HfO₂ with an oxide layer of 50% Ti and 50% U", "family": "dipole layers between amorphous silica and largely crystalline hafnia", "design": {"dopant": "U", "codopant": "Ti", "share": 50}, "added_cations_1e14_per_cm2": {"Ti": 3.63, "U": 3.63}, "method": "Learned potentials made this structure. NEP89 quenched the two films, and PET-MAD relaxed them, and then, with every mass set to 25 u, melted the middle of the stack at 5000 K, held it at 3200 K for 4.5 ps, cooled it to 1400 K in 9 ps and then to 100 K, and relaxed it. r²SCAN at 500 eV (PAW, Γ point, dipole correction) then relaxed it for up to 12 steps, towards 0.12 eV/Å. Atoms tagged 0 stayed where the potentials put them, and those tagged 2 moved as one body. The undoped stacks' and crystalline oxides' values were calculated beforehand in the DFT code, with the same PAW files. A threshold shift is the vacuum step of a blank, which is the same stack with a layer of HfO₂, less this stack's.", "check_against_measurements": "This method missed its check: for six elements, differences between mean shifts were 0.32 V off, where 0.25 was allowed and predicting no change gives 0.44. That supports a large change's direction, and not its size. The other quantities are unchecked. Measured with Ti alone, in other stacks: about +0.25 V for 1 nm of its oxide (Maeng et al., Applied Physics Letters 96, 082905, 2010). No measured shift was compared for U.", "limits": "There is no silicon channel, gate metal or fixed charge, and the layer was put at the interface by hand. The potentials have no explicit long-range electrostatics. PET-MAD's energies favour large dipoles more than r²SCAN's do, so it probably exaggerates differences between layers. The slab's free faces can set its gap. The melt's height is fixed by an assumed volume for each oxide, which the added thickness mostly repeats.", "note": "This is one small glass. Its step scatters from glass to glass by 0.6 to 1.2 V, depending on the layer, so only the mean of many is a prediction. A state's shares are as the DFT code divides it among the atoms, and another division would give other shares.", "zero_of_the_shifts": "The blank only adds HfO₂ to HfO₂, which should shift nothing, yet its vacuum step lies 0.26 ± 0.05 V from that of the stack with no layer, for an unknown cause. So the zero of these shifts is unsure by about that much, and those from the blank were mostly more negative than the measured ones. This layer's mean shift is negative from the blank and positive from the stack with no layer, so the calculation doesn't show which way it moves a threshold.", "threshold_shift_of_all_cells_V": {"mean": -0.193, "standard_error": 0.068, "cells": 116, "mean_from_the_stack_with_no_layer": 0.072}, "r2SCAN": {"vacuum_step_hafnia_less_silica_eV": -1.018, "slab_gap_eV": 1.386, "highest_filled_state_shares": {"O": 0.95, "Si": 0.0, "Hf": 0.05, "Ti": 0.0, "U": 0.0}, "lowest_empty_state_shares": {"O": 0.09, "Si": 0.0, "Hf": 0.0, "Ti": 0.0, "U": 0.9}, "threshold_shift_V": -0.609, "largest_force_left_eV_per_angstrom": 0.115, "dopants": {"Ti": {"effective_coordination_number": 4.13, "oxygen_bond_angstrom": 1.835, "share_of_its_oxygens_on_Si": 0.56, "share_of_its_oxygens_on_Hf": 0.44}, "U": {"effective_coordination_number": 3.33, "oxygen_bond_angstrom": 1.935, "share_of_its_oxygens_on_Si": 0.07, "share_of_its_oxygens_on_Hf": 0.73}}, "Si_O_Si_bridges": 39, "oxygens_on_one_Si": 19, "O_O_bonds": 0}, "structure_from_the_learned_potentials": {"cell_angstrom": [10.5, 10.5, 30.0], "elements": "O O O Si O Si Si Si O O O O O O Si O Si Si O O O O O O Si O Si O O Si Si Si O Si O O O Si Si O O O O O O O O Si O O O Si O Si O O O O O O Si O Si O Si O Si O Si O Si O O O O O O O Hf O O O O O O Hf Hf Hf O Hf O Hf O O Hf O O O O O O O O O O Hf O O Hf O O O O Hf O Hf Hf O O O O Hf O Hf O O Hf O O O Hf Hf O O Hf Hf Hf Hf O Hf Hf O O Hf O O Ti O U O O Ti O O U O Ti O Ti U O O O O O O U O O O O O", "tags": "1010001111111110011110001100010101011111001110111010111000000010011100001121121121221222111112221212112112221122111122222121122111112122222122211111111111111111111111111111", "positions_angstrom": [[5.469, 0.491, 12.366], [4.009, 0.845, 5.903], [1.155, 5.396, 9.859], [4.506, 9.771, 6.018], [3.148, 3.468, 6.37], [2.521, 4.906, 6.966], [6.031, 6.133, 9.889], [8.4, 3.043, 9.136], [1.772, 8.453, 15.504], [3.502, 5.052, 10.951], [2.606, 6.582, 18.515], [7.579, 7.604, 12.306], [6.287, 6.11, 14.005], [0.852, 5.837, 14.726], [6.011, 7.18, 12.804], [4.399, 2.02, 8.263], [7.486, 9.611, 6.209], [5.467, 3.017, 9.13], [0.249, 4.185, 20.888], [5.499, 4.653, 9.464], [0.959, 7.941, 10.218], [7.993, 0.663, 6.068], [10.472, 0.589, 6.452], [8.596, 8.468, 5.795], [8.443, 7.191, 10.997], [3.796, 4.101, 17.341], [9.773, 7.464, 6.351], [3.448, 8.718, 5.306], [9.188, 4.302, 8.48], [3.051, 2.95, 14.02], [3.411, 1.947, 6.965], [3.188, 5.599, 12.42], [0.634, 7.739, 5.461], [2.562, 4.608, 9.721], [2.069, 1.305, 7.624], [9.476, 2.278, 15.96], [1.693, 6.241, 12.27], [8.625, 2.778, 12.4], [0.764, 6.505, 10.97], [8.572, 2.917, 10.747], [2.666, 6.396, 6.258], [0.243, 10.16, 8.848], [5.811, 9.948, 9.901], [2.405, 9.343, 12.893], [4.013, 6.828, 13.035], [9.349, 5.873, 6.278], [5.505, 2.159, 10.498], [0.87, 9.872, 12.815], [0.796, 0.37, 11.514], [8.902, 1.745, 8.346], [7.652, 6.177, 9.994], [9.834, 4.478, 6.992], [9.736, 6.315, 11.459], [9.628, 4.626, 19.692], [2.239, 3.025, 9.936], [1.863, 9.152, 7.147], [10.144, 7.732, 7.928], [6.03, 9.548, 5.436], [9.42, 3.087, 6.186], [0.948, 4.583, 7.14], [9.185, 1.55, 6.746], [3.348, 5.159, 8.324], [5.101, 0.604, 10.802], [7.209, 9.273, 7.772], [2.166, 7.961, 6.032], [8.952, 8.508, 10.161], [10.32, 8.638, 9.275], [4.257, 2.318, 14.891], [1.078, 0.036, 7.508], [4.611, 9.432, 7.615], [5.838, 8.989, 8.57], [5.655, 7.423, 8.958], [8.827, 8.829, 14.848], [10.428, 5.956, 19.172], [1.638, 4.379, 24.641], [8.08, 7.91, 20.064], [5.554, 6.551, 11.364], [4.077, 0.87, 24.691], [3.348, 8.302, 14.223], [0.296, 0.15, 14.107], [1.673, 2.632, 22.684], [7.407, 3.692, 13.026], [1.637, 0.879, 24.638], [6.89, 7.873, 24.642], [0.807, 0.822, 21.09], [5.515, 4.373, 23.168], [0.266, 4.375, 23.166], [8.183, 6.122, 24.266], [3.14, 10.111, 19.363], [7.109, 9.67, 20.542], [8.558, 0.111, 19.37], [1.662, 2.618, 20.5], [2.929, 7.856, 20.665], [4.08, 4.372, 24.692], [5.514, 0.871, 23.169], [9.327, 0.875, 24.694], [6.911, 0.349, 15.046], [1.675, 9.623, 22.684], [0.801, 4.543, 17.049], [9.33, 4.374, 24.691], [7.738, 8.027, 17.45], [0.431, 7.906, 21.064], [9.646, 2.626, 22.876], [10.235, 7.266, 16.686], [8.822, 5.215, 14.998], [8.181, 9.622, 24.267], [9.651, 9.627, 22.878], [4.398, 2.622, 22.878], [6.802, 6.238, 20.594], [6.331, 3.69, 15.9], [6.925, 6.124, 22.682], [9.649, 6.124, 22.872], [3.869, 8.632, 17.331], [4.817, 0.932, 19.257], [5.672, 7.98, 21.036], [4.499, 4.19, 19.438], [8.18, 2.624, 24.268], [4.399, 9.621, 22.876], [6.926, 9.618, 22.685], [6.889, 4.376, 24.638], [1.639, 7.872, 24.635], [9.644, 1.594, 18.067], [1.676, 6.12, 22.679], [8.98, 0.508, 14.866], [8.504, 1.313, 13.044], [4.4, 6.121, 22.875], [0.264, 0.877, 23.168], [8.286, 5.052, 20.405], [5.827, 0.736, 21.0], [1.802, 3.276, 14.988], [1.586, 9.506, 20.59], [4.365, 7.973, 19.279], [9.331, 7.872, 24.688], [3.991, 10.033, 15.041], [0.266, 7.873, 23.163], [5.518, 7.871, 23.168], [2.93, 6.121, 24.264], [2.929, 2.623, 24.267], [4.079, 7.871, 24.692], [1.573, 6.268, 20.354], [2.931, 9.62, 24.266], [6.923, 2.622, 22.685], [6.886, 0.872, 24.638], [10.376, 3.819, 14.952], [0.89, 1.957, 18.8], [5.512, 8.58, 13.584], [4.912, 2.821, 16.635], [2.674, 2.066, 12.713], [2.204, 5.631, 16.608], [0.048, 8.427, 12.883], [0.581, 9.222, 18.726], [5.539, 10.428, 14.072], [5.753, 9.551, 19.031], [5.644, 2.713, 18.516], [9.26, 8.598, 18.187], [5.608, 4.543, 21.029], [7.14, 4.642, 14.541], [3.547, 6.502, 15.707], [2.164, 1.528, 11.083], [10.105, 7.446, 14.696], [3.578, 2.294, 20.063], [3.494, 0.466, 10.561], [9.195, 3.416, 18.712], [5.33, 6.182, 19.085], [1.495, 0.785, 16.53], [9.348, 10.385, 16.899], [2.679, 10.029, 16.919], [6.915, 2.986, 8.471], [2.69, 4.561, 20.288], [10.001, 3.399, 13.07], [4.262, 1.044, 17.261], [3.452, 4.425, 13.474]]}, "structure_after_r2SCAN": {"cell_angstrom": [10.5, 10.5, 30.0], "elements": "O O O Si O Si Si Si O O O O O O Si O Si Si O O O O O O Si O Si O O Si Si Si O Si O O O Si Si O O O O O O O O Si O O O Si O Si O O O O O O Si O Si O Si O Si O Si O Si O O O O O O O Hf O O O O O O Hf Hf Hf O Hf O Hf O O Hf O O O O O O O O O O Hf O O Hf O O O O Hf O Hf Hf O O O O Hf O Hf O O Hf O O O Hf Hf O O Hf Hf Hf Hf O Hf Hf O O Hf O O Ti O U O O Ti O O U O Ti O Ti U O O O O O O U O O O O O", "tags": "1010001111111110011110001100010101011111001110111010111000000010011100001121121121221222111112221212112112221122111122222121122111112122222122211111111111111111111111111111", "positions_angstrom": [[5.472, 0.599, 12.346], [4.009, 0.845, 5.903], [1.106, 5.446, 9.877], [4.506, 9.771, 6.018], [3.148, 3.468, 6.37], [2.521, 4.906, 6.966], [6.065, 6.126, 9.872], [8.362, 3.056, 9.083], [1.631, 8.643, 15.362], [3.482, 5.154, 10.885], [2.387, 6.855, 18.357], [7.513, 7.712, 12.276], [6.149, 6.292, 14.026], [0.698, 6.121, 14.614], [5.92, 7.305, 12.765], [4.399, 2.02, 8.263], [7.486, 9.611, 6.209], [5.488, 3.029, 9.071], [0.001, 4.549, 20.699], [5.526, 4.659, 9.421], [0.943, 7.99, 10.207], [7.993, 0.663, 6.068], [10.472, 0.589, 6.452], [8.596, 8.468, 5.795], [8.415, 7.261, 10.998], [3.653, 4.439, 17.185], [9.773, 7.464, 6.351], [3.448, 8.718, 5.306], [9.188, 4.302, 8.48], [3.017, 3.263, 13.942], [3.411, 1.947, 6.965], [3.242, 5.805, 12.318], [0.634, 7.739, 5.461], [2.518, 4.675, 9.698], [2.069, 1.305, 7.624], [9.377, 2.546, 15.835], [1.715, 6.378, 12.252], [8.521, 2.963, 12.333], [0.738, 6.575, 10.976], [8.465, 3.016, 10.694], [2.666, 6.396, 6.258], [0.243, 10.16, 8.848], [5.778, 9.947, 9.909], [2.312, 9.564, 12.799], [4.011, 7.14, 12.822], [9.349, 5.873, 6.278], [5.576, 2.179, 10.439], [0.78, 10.098, 12.74], [0.712, 0.606, 11.457], [8.902, 1.745, 8.346], [7.685, 6.22, 9.978], [9.834, 4.478, 6.992], [9.721, 6.428, 11.527], [9.39, 4.999, 19.502], [2.213, 3.095, 9.863], [1.863, 9.152, 7.147], [10.144, 7.732, 7.928], [6.03, 9.548, 5.436], [9.42, 3.087, 6.186], [0.948, 4.583, 7.14], [9.185, 1.55, 6.746], [3.348, 5.159, 8.324], [5.105, 0.656, 10.776], [7.209, 9.273, 7.772], [2.166, 7.961, 6.032], [8.927, 8.558, 10.141], [10.295, 8.656, 9.261], [4.149, 2.574, 14.849], [1.078, 0.036, 7.508], [4.611, 9.432, 7.615], [5.838, 8.989, 8.57], [5.655, 7.423, 8.958], [8.657, 9.079, 14.703], [10.168, 6.354, 19.014], [1.393, 4.743, 24.495], [7.855, 8.257, 19.926], [5.614, 6.444, 11.382], [3.832, 1.234, 24.544], [3.258, 8.52, 14.12], [0.196, 0.337, 14.048], [1.428, 2.996, 22.538], [7.319, 3.898, 12.958], [1.392, 1.243, 24.491], [6.645, 8.237, 24.495], [0.563, 1.178, 20.938], [5.27, 4.737, 23.021], [0.022, 4.739, 23.019], [7.938, 6.486, 24.119], [2.952, 10.434, 19.242], [6.886, 10.021, 20.412], [8.387, 0.427, 19.254], [1.417, 2.975, 20.364], [2.684, 8.183, 20.506], [3.835, 4.736, 24.545], [5.269, 1.235, 23.022], [9.083, 1.238, 24.547], [6.822, 0.606, 15.063], [1.43, 9.987, 22.537], [0.711, 4.873, 16.95], [9.086, 4.738, 24.545], [7.597, 8.429, 17.34], [0.187, 8.281, 20.899], [9.401, 2.99, 22.729], [10.016, 7.593, 16.537], [8.722, 5.452, 14.887], [7.936, 9.985, 24.12], [9.406, 9.991, 22.731], [4.153, 2.985, 22.732], [6.566, 6.581, 20.459], [6.274, 3.892, 15.872], [6.68, 6.488, 22.536], [9.404, 6.488, 22.726], [3.654, 8.916, 17.208], [4.588, 1.281, 19.164], [5.44, 8.339, 20.891], [4.249, 4.552, 19.31], [7.935, 2.988, 24.122], [4.155, 9.984, 22.729], [6.681, 9.982, 22.538], [6.644, 4.74, 24.492], [1.394, 8.236, 24.489], [9.435, 1.932, 17.946], [1.431, 6.484, 22.533], [8.874, 0.746, 14.789], [8.396, 1.506, 12.988], [4.155, 6.485, 22.729], [0.019, 1.241, 23.022], [8.032, 5.392, 20.21], [5.614, 1.089, 20.868], [1.753, 3.701, 14.859], [1.367, 9.866, 20.449], [4.159, 8.337, 19.171], [9.086, 8.236, 24.542], [3.872, 10.253, 14.942], [0.022, 8.237, 23.017], [5.273, 8.235, 23.022], [2.686, 6.485, 24.117], [2.685, 2.987, 24.12], [3.835, 8.235, 24.546], [1.328, 6.618, 20.21], [2.686, 9.984, 24.119], [6.678, 2.986, 22.539], [6.642, 1.236, 24.492], [10.272, 4.089, 14.83], [0.682, 2.277, 18.643], [5.503, 8.746, 13.582], [4.791, 3.11, 16.559], [2.61, 2.351, 12.666], [2.099, 5.942, 16.443], [-0.045, 8.653, 12.787], [0.476, 9.538, 18.55], [5.505, 10.569, 14.054], [5.548, 9.907, 18.897], [5.423, 3.044, 18.429], [9.118, 8.912, 18.124], [5.363, 4.901, 20.884], [7.04, 4.831, 14.483], [3.474, 6.76, 15.509], [2.157, 1.672, 11.063], [9.944, 7.713, 14.57], [3.326, 2.649, 19.921], [3.488, 0.58, 10.588], [9.004, 3.79, 18.506], [5.107, 6.54, 18.949], [1.417, 1.147, 16.318], [9.239, 10.663, 16.819], [2.499, 10.336, 16.791], [6.908, 3.004, 8.349], [2.454, 4.914, 20.18], [9.907, 3.591, 12.98], [4.065, 1.322, 17.148], [3.583, 4.692, 13.415]]}, "run_times": ["melt and quench of 2 cells with the learned potential PET-MAD, 64 runs (172 atoms): 2,239 to 7,518 s each on 4 vCPUs (AMD EPYC, Intel Xeon).", "r²SCAN relaxation, 127 runs (172 atoms): 419 to 7,161 s each on 16 vCPUs (AMD EPYC, Intel Xeon).", "HSE06 single point, 3 runs (172 atoms): 728 to 854 s each on 16 vCPUs (AMD EPYC)."]}